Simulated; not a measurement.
{"material": "Fm-3m Ir(111) on P6₃/mmc Cr₂AlC(0001)", "family": "joints between two conductors", "design": {"substrate": "Cr2AlC", "film": "Ir", "fit": 1}, "method": "One abrupt interface between two stoichiometric slabs in vacuum, at 0 K, with the film strained to the substrate. Indices are on the axes of each space group's standard setting. Each crystal was relaxed beforehand in r²SCAN+rVV10 in VASP. The learned potential PET-MAD ranked its faces and endings, and with D3 chose the arrangement, and but for magnetic metals and some other magnets set the film's thinning and inner displacements and each slab's far face, which DFT holds as they are. r²SCAN+rVV10 in our DFT code (PAW, 480 eV, dipole correction) relaxed up to 6 Å on each side of the interface, and the same atoms of each slab alone, for up to three pairs of endings. The values are those of the pair with the highest work of separation less the cost of its two cuts, which is the potential's less what the bare slabs gain in DFT.", "check_against_measurements": {"summary": "The works were compared with published values for 30 pairs. The 6 pairs of solid elements, whose values rest on estimated surface energies, were 0.27 J/m² off (root mean square), but the 24 of a metal on a carbide, nitride or boride, mostly measured as liquid drops and then raised by 28% (the median by which the solid metals' calculated surface energies exceed their liquids' measured surface tensions), were 1.3 J/m² too high on average, and their differences hardly beat predicting none (1.15 against 1.26 J/m²). The work functions of 41 faces, nearly all of elements, were 0.31 eV off, and 0.11 eV too low on average. Works between other compounds, and the distance, are unchecked. About a fifth of the library was added after this comparison: most of its magnets, ordered alloys and semimetals, every crystal of over 24 atoms, and those with Pr, Nd or a noble gas.", "properties": {"work of separation": {"bar": "missed, with an error in a change of 1.18 J/m², against a bar of 0.45 and 1.44 for predicting no change", "least_change_taken_as_resolved": "1.45 J/m²"}, "contact potential": {"bar": "missed, with an error in a change of 0.41 eV, against a bar of 0.30 and 0.82 for predicting no change", "least_change_taken_as_resolved": "0.45 eV"}}}, "warnings": ["Cr₂AlC is taken to have no magnetic order, and so has no spin here, whether or not r²SCAN would give it a moment.", "Nothing tests how far the two crystals would react in time, or whether this interface could be grown. Other faces, endings or oxygen contents can give very different values."], "substrate": {"formula": "Cr2AlC", "space_group": "P6_3/mmc", "lattice_lengths_A": [2.824, 2.824, 12.603], "face": "(0001)", "cells_in_the_ending": 1, "outer_planes_before_relaxing": "Cr, C at 1.1 Å, Cr at 2.1 Å", "on_the_relaxed_bare_face": "each element's outermost atom lies at a depth of 0.0 Å for Cr, 1.0 Å for C and 4.2 Å for Al", "bare_work_function_eV": 4.72}, "film": {"formula": "Ir", "space_group": "Fm-3m", "lattice_lengths_A": [3.833, 3.833, 3.833], "face": "(111)", "cells_in_the_ending": 1, "outer_planes_before_relaxing": "Ir, Ir at 2.2 Å", "note": "The lattice lengths are the unstrained crystal's, and the bare levels the strained film's.", "bare_work_function_eV": 5.53}, "fit": "1 cell of Ir(111) on 1 of Cr₂AlC(0001), with [1-10] along [11-20], in 6.9 Å² and 14 atoms; the film is strained by +4.2% and +4.2% in the plane and −1.9% along its normal", "values": {"work_of_separation_J_per_m2": 6.77, "shortest_distance_across_A": 2.62, "contact_potential_eV": 0.81}, "standard_errors": {}, "definitions": {"work_of_separation_J_per_m2": "The energy to part the interface into two relaxed slabs, with the film still strained.", "shortest_distance_across_A": "The shortest distance between an atom of the substrate and one of the film.", "contact_potential_eV": "The film's work function less the substrate's, on the bare faces that join."}, "search": ["the learned potential PET-MAD, with D3's dispersion, relaxed 32 placings of 2 pairs of endings, and has a work of separation of 6.97 J/m² for this one", "Cr₂AlC ends, before relaxing and in one cell of its face, in Cr, C at 1.1 Å, Cr at 2.1 Å"], "other_endings": ["in the same DFT with Cr₂AlC ending in Al, Cr at 2.1 Å, which ranks 0.47 J/m² behind: contact potential +1.03 eV and work of separation 6.26 J/m², with a bare work function of 4.50 eV for Cr₂AlC and Ir–Al nearest across (its joined cell's furthest atom, of Ir, moved 0.05 Å)"], "bonding": "shortest distance across 2.62 Å (Ir–Cr, the film's atom first); contacts within 1.17 times their covalent radii and 0.7 Å of both atoms' shortest: Ir–Cr 43.4 per nm² at 2.62 Å", "structure": {"cell_A": [[2.824, 0.0, 0.0], [-1.412, 2.446, 0.0], [0.0, 0.0, 38.4]], "symbols": "Al Cr C Cr Al Cr C Cr Ir Ir Ir Ir Ir Ir", "substrate_atoms": 8, "positions_from_the_learned_potential_A": [[-0.0, 1.64, 7.45], [1.41, 0.82, 9.63], [-0.0, 0.0, 10.69], [0.0, 1.63, 11.77], [1.41, 0.82, 13.86], [0.0, 1.63, 15.97], [1.41, 2.44, 17.02], [1.41, 0.82, 18.12], [-1.41, 2.44, 30.95], [1.42, 0.81, 28.85], [0.0, 1.63, 26.68], [1.41, 2.44, 24.49], [1.41, 0.81, 22.33], [-0.0, 1.63, 20.14]], "relaxed_positions_A": [[-0.0, 1.64, 7.45], [1.41, 0.82, 9.63], [-0.0, 0.0, 10.69], [0.0, 1.63, 11.77], [1.41, 0.82, 13.85], [-0.0, 1.63, 15.98], [1.41, 2.45, 17.0], [1.41, 0.82, 18.09], [-1.39, 2.43, 30.92], [1.44, 0.8, 28.83], [0.02, 1.62, 26.66], [1.43, 2.44, 24.48], [1.43, 0.81, 22.31], [-0.0, 1.63, 20.13]], "largest_force_eV_per_A": 0.022}, "run_times": ["structure search with the learned potential PET-MAD and D3 (14 atoms): 86 s on 16 vCPUs (AMD EPYC).", "r²SCAN+rVV10 relaxation of a slab in our DFT code, 5 runs (6 to 14 atoms): 14 to 65 s each on 16 vCPUs (AMD EPYC, Intel Xeon).", "r²SCAN+rVV10 single point of a slab in our DFT code, 5 runs (6 to 14 atoms): 8 to 34 s each on 16 vCPUs (AMD EPYC, Intel Xeon)."]}